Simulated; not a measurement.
{"title": "Selective deposition: the packing of a layer of SiPh(OMe)₃ [trimethoxy(phenyl)silane] on amorphous HfO₂ with 6.7 OH per nm²", "series": [{"series": "Selective deposition: a layer of SiPh(OMe)₃ [trimethoxy(phenyl)silane] on each surface", "what_changes": "the surface"}, {"series": "Selective deposition: a layer of each inhibitor on amorphous HfO₂ with 6.7 OH per nm²", "what_changes": "the inhibitor"}], "layer": "a layer of SiC₈H₁₁O₂ from SiPh(OMe)₃, held by Si–O and O–Hf bonds, in place of some of the face's H", "equation": "SiPh(OMe)₃ + H* → SiC₈H₁₁O₂* + CH₄O", "notation": "A star marks what is bound to the surface.", "method": {"slab": "The slab was cut from a glass that the learned potential PET-MAD-S 1.6 quenched from the melt, and that r²SCAN+rVV10 relaxed to zero stress. Its lower part is held, and carries three split water molecules. That potential placed the water, and annealed the slab, and r²SCAN+rVV10 then chose among several forms. For this record DFT relaxed all but the 49 held atoms of the slab's 105 (Hf₂₈H₁₄O₆₃), in a periodic cell of 11.05 by 10.82 Å at 92° (1.19 nm²) that is 32.5 Å high.", "dft": "Plane-wave PAW DFT, with a cutoff of 540 eV (around which the plane waves fade out), the Γ point alone, Gaussian smearing of 0.01 eV and a dipole correction. Each gas is one molecule in a box, at the same cutoff. Structures were converged on r²SCAN+rVV10's own forces, nearly always to 0.04 eV/Å, and to 0.1 unless a doubt says otherwise, by our optimiser, in which a learned potential only chooses the next point. Each energy is then a single point with a search for lower electronic states, magnetic ones included. The values in HSE06-D3(BJ), optB88-vdW, rev-vdW-DF2 and ωB97M-V are such single points on r²SCAN+rVV10's structures, and not those methods' own minima or saddles.", "form": "Its form is the product of a first reaction on the clean face: exchange of its OMe with the face's O–H. Our rule on r²SCAN+rVV10's rates picked it as the likeliest to last, of the forms that were calculated.", "search": "Molecules were added one at a time, from 333 starts in all, which the potential PET-MAD (PET-MAD-S 1.6, learned from r²SCAN without spin), with D3(BJ) added, relaxed and ranked. In that search each took the lowest site that was left, and the earlier ones kept theirs, though DFT may have preferred other sites at each coverage. The best were also annealed from 450 K with a second learned potential. At each listed coverage DFT took a few steps from the best few of each search, and relaxed the lowest. A lower packing may exist.", "lower_forms": "In r²SCAN+rVV10, the search for a precursor's reactions on this layer found the layer with a hole 0.17 eV lower. DFT relaxed each such form, in which molecules or protons have moved. The energies below are the lowest forms', but the structures, their other properties and the run times are the first search's."}, "known_errors": ["This method's transition states missed our check against measurements: r²SCAN+rVV10 put 18 of 19, mostly of small molecules on silicon and metals, lower against the gas than experiments do, and was off by 0.38 eV on average (76% of their mean size, or 3.7 decades in a rate at 250 °C), and rev-vdW-DF2 by 0.30 eV (59%). A second check judged r²SCAN+rVV10's mean errors by pass marks that we fixed beforehand. Its measurements are mostly of small molecules, and its desorptions mostly of weakly bound ones, near 200 K. The 55 free-energy barriers to desorption from metals were 22% off, mostly too high, which passes, but is no better than guessing one value for all (rev-vdW-DF2 was 30% off, mostly too low, and misses). Without Au and Ag r²SCAN+rVV10's error is 32%, which would miss. The 31 on bare oxides and graphite were 18% off, which passes (rev-vdW-DF2 was 29% off, and misses). The 20 prefactors of desorption were 1.5 decades off, mostly too high, which only just passes, but is no better than guessing one value for all. The 16 free-energy barriers to a first reaction on metals were 26% off, mostly too low, which misses (rev-vdW-DF2 was 26% off, mostly too low, and misses). The 14 free-energy barriers to a layer's decomposition on metals were 51% off, mostly too high, which misses, and is no better than guessing one value for all (rev-vdW-DF2 was 50% off, and misses). The worst was four times too high, in a perfect layer that left its fragments no free site, and 3 more layers gave no value. The 10 chances that a precursor reacts at a collision were 4.2 decades off, too high in 8, which misses, and is no better than guessing one value for all (rev-vdW-DF2 was 4.0 decades off, too high in 8, and misses). About half of those references are our estimates from the dose that saturates a face, whereas the calculation is for its best site. The 12 chances that H₂ or CH₄ reacts at a collision with a metal were 1.6 decades off, too high in 12, which passes (rev-vdW-DF2 was 1.0 decades off, too high in 10, and passes). The 43 full layers' densities were 27% off, which misses. On metals the outcome was right for 42 of 43 molecules that react on heating, and 18 of 27 that leave whole, which misses. Another 5 of its slowest cases hadn't ended. No rate was checked for a precursor of Mo, Ru or Hf, on a native oxide, or for any precursor on a layer.", "Of 30 random early layers that were searched again, twice as hard and from another seed, 28 (nine on conductors) were compared in r²SCAN+rVV10, as the other two had since been given another form. The full layer's count changed in 10 (36%), by one molecule in seven and by two in three, so its density is rough. At the same coverage the mean energy of adding moved by 0.05 eV on average (4% of its mean size), either way. The first molecule's moved by over 0.1 eV in five, and by 0.69 eV (32%) at most.", "This is one patch of 1.2 nm² of one glass, whose sites differ from each other and from other patches'.", "Every molecule takes one form, that of the first on the clean face, and counts only if it lies about as close to the face as that. Later reactions, such as further bonds to the face or cross-links, are left out, as are the barriers to adding each molecule. The cell holds a whole number of molecules, so the density comes in steps of 0.84 per nm². A real layer has disorder and gaps that so small a cell can't show.", "Energies are electronic ones, extrapolated to no smearing, with no zero-point, thermal or entropy terms and no spin–orbit coupling. They hold for this slab and coverage, and the slab's size wasn't varied for this case.", "These are calculated steps on ideal slabs, and no forecast of whether or where a film grows, even where the methods agree. A rule that we built on such steps called 22 of 50 published cases of selective deposition rightly (44%), where always saying “no selectivity” gets 25."], "doubts": ["Some of these results are doubtful; see the notes after them."], "coverages": {"about": "An energy of adding is the equation's, for each molecule that was added since the row before, and is negative where that is favourable. Heights are those of each molecule's top atom above the clean face's four highest heavy atoms. The hidden share and the widest opening (a circle's diameter) are of the molecules' van der Waals spheres, seen from straight above. The spacing is the mean distance to the nearest molecule's foot. Charges are Bader's, for each molecule's largest fragment. All but the energies are r²SCAN+rVV10's.", "in_order": [{"molecules": 0, "per_nm2": 0.0, "protons_on_the_face": {"O–H": 8}, "dipole_e_Å": 0.45, "levels_from_the_vacuum_eV": {"highest_filled": -5.68, "lowest_empty": -1.4}}, {"molecules": 1, "per_nm2": 0.8, "energy_of_adding_eV": {"r²SCAN+rVV10": -1.24, "rev-vdW-DF2": -1.01, "optB88-vdW": -1.28, "HSE06-D3(BJ)": -1.45, "ωB97M-V": -1.36}, "bonds_to_the_face": {"Si–O": {"for_each_molecule": 1.0, "mean_Å": 1.59}, "O–Hf": {"for_each_molecule": 1.0, "mean_Å": 2.42}}, "heights_Å": [3.9], "spacing_Å": 10.8, "hidden_share": 0.41, "widest_opening_Å": 6.7, "charge_e": 0.83, "protons_on_the_face": {"O–H": 7}, "dipole_e_Å": 0.61, "levels_from_the_vacuum_eV": {"highest_filled": -5.45, "lowest_empty": -1.55}}, {"molecules": 2, "per_nm2": 1.7, "bonds_to_the_face": {"Si–O": {"for_each_molecule": 1.0, "mean_Å": 1.61}, "O–Hf": {"for_each_molecule": 0.5, "mean_Å": 2.37}}, "hydrogen_bonds": {"the face's O–H to its O": {"for_each_molecule": 0.5, "mean_Å": 1.79}}, "heights_Å": [3.7, 4.0], "spacing_Å": 6.3, "hidden_share": 0.82, "widest_opening_Å": 3.1, "charge_e": 0.83, "protons_on_the_face": {"O–H": 6}, "dipole_e_Å": 0.62, "levels_from_the_vacuum_eV": {"highest_filled": -5.42, "lowest_empty": -1.49}}, {"molecules": 3, "per_nm2": 2.5, "is": "the full layer", "bonds_to_the_face": {"Si–O": {"for_each_molecule": 1.0, "mean_Å": 1.6}, "O–Hf": {"for_each_molecule": 0.7, "mean_Å": 2.44}}, "hydrogen_bonds": {"the face's O–H to its O": {"for_each_molecule": 0.3, "mean_Å": 1.89}}, "heights_Å": [4.7, 5.7, 6.3], "spacing_Å": 5.1, "hidden_share": 0.97, "widest_opening_Å": 0.8, "charge_e": 0.82, "protons_on_the_face": {"O–H": 5}, "dipole_e_Å": 0.86, "levels_from_the_vacuum_eV": {"highest_filled": -5.04, "lowest_empty": -1.24}}, {"molecules": 4, "per_nm2": 3.3, "is": "one more than the full layer", "bonds_to_the_face": {"Si–O": {"for_each_molecule": 1.0, "mean_Å": 1.61}, "O–Hf": {"for_each_molecule": 0.8, "mean_Å": 2.44}}, "hydrogen_bonds": {"the face's O–H to its O": {"for_each_molecule": 0.5, "mean_Å": 1.94}}, "heights_Å": [4.9, 5.6, 6.3, 7.0], "spacing_Å": 4.4, "hidden_share": 1.0, "widest_opening_Å": 0.0, "charge_e": 0.82, "protons_on_the_face": {"O–H": 4}, "dipole_e_Å": 0.93, "levels_from_the_vacuum_eV": {"highest_filled": -4.97, "lowest_empty": -1.46}}]}, "full_layer": {"criterion": "By our own criterion the layer is full once further molecules would each gain over 1.1 eV less than the first, on average. That includes 0.3 eV, as its first molecule lies deeper than in the separate calculation on the clean face. The rest is, roughly and within bounds of our own, how much more weakly a molecule could bind and still be taken up and stay at 200 °C.", "molecules": 3, "per_nm2": 2.5, "count_by_each_method_among_the_listed_coverages": {"r²SCAN+rVV10": 3, "rev-vdW-DF2": 3, "optB88-vdW": 3, "HSE06-D3(BJ)": 3, "ωB97M-V": 3}}, "values": [{"quantity": "the energy of adding the first molecule", "eV": {"r²SCAN+rVV10": -1.24, "rev-vdW-DF2": -1.01, "optB88-vdW": -1.28, "HSE06-D3(BJ)": -1.45, "ωB97M-V": -1.36}, "agreement": "The slab's 5 methods with dispersion agree on the sign, and span 0.44 eV, or 35% of r²SCAN+rVV10's value."}, {"quantity": "the mean energy of adding a molecule, up to the full layer", "eV": {"r²SCAN+rVV10": -0.93, "rev-vdW-DF2": -0.73, "optB88-vdW": -1.05, "HSE06-D3(BJ)": -1.11, "ωB97M-V": -1.07}, "agreement": "The slab's 5 methods with dispersion agree on the sign, and span 0.38 eV, or 41% of r²SCAN+rVV10's value."}], "structure": {"about": "The full layer as r²SCAN+rVV10 relaxed it, in Å, without the hydrogens on carbon. The vacuum lies along +z.", "cell_in_the_plane": [[11.05, 0.0], [-0.3, 10.82]], "molecules": ["Si 6.61 5.87 18.97; C 6.95 4.46 21.42; C 7.39 3.42 22.23; C 8.12 2.37 21.68; C 8.40 2.36 20.32; C 7.94 3.40 19.51; C 7.21 4.47 20.05; C 9.10 6.28 18.26; O 7.75 6.09 17.74; C 6.89 8.51 19.54; O 6.69 7.17 19.96", "Si 1.33 4.07 18.65; C 0.96 3.07 21.26; C 1.33 2.71 22.55; C 2.67 2.66 22.89; C 3.64 2.97 21.94; C 3.26 3.35 20.66; C 1.91 3.40 20.29; C 0.70 6.25 20.10; O 1.16 5.69 18.88; C -0.54 2.45 17.47; O -0.16 3.46 18.37", "Si 3.10 10.23 18.28; C 0.31 10.22 18.52; C -0.89 10.13 19.21; C -0.91 10.24 20.60; C 0.28 10.49 21.29; C 1.47 10.60 20.59; C 1.51 10.44 19.20; C 3.62 8.15 20.01; O 3.72 8.77 18.72; C 5.14 11.56 19.63; O 4.23 11.43 18.55"], "atoms_of_the_face_that_they_are_bonded_to": "Hf 7.37 6.75 15.44; Hf 4.99 1.29 16.23; O 3.07 10.42 16.69; O 2.36 3.77 17.43; O 5.17 5.58 18.38"}, "notes_on_the_results": {"doubts": ["Its first molecule's energy is -1.24 eV in r²SCAN+rVV10, where the separate calculation of its reactions on the clean face gave -0.68, at another site or in another pose or cell."]}, "run_times": ["search for a layer's packing with the learned potential PET-MAD and D3(BJ), 5 runs (127 to 215 atoms): 453 to 988 s each on 32 vCPUs (AMD EPYC, Intel Xeon).", "r²SCAN+rVV10 relaxation, with the learned potential PET-MAD choosing the steps, 3 runs (105 to 147 atoms): 23 to 96 s each on 16 vCPUs (AMD EPYC).", "r²SCAN+rVV10 single point, with a search for lower electronic states, 7 runs (105 to 189 atoms): 104 to 904 s each on 16 vCPUs (AMD EPYC, Intel Xeon).", "anneals by molecular dynamics, and relaxations with a learned potential, and not DFT, 4 runs (126 to 189 atoms): 123 to 206 s each on one shared H100.", "r²SCAN+rVV10 start of a relaxation, with the learned potential PET-MAD choosing the steps, 20 runs (126 to 189 atoms): 41 to 255 s each on 16 vCPUs (AMD EPYC, Intel Xeon).", "r²SCAN+rVV10 relaxation of a molecule in the DFT code, with the learned potential PET-MAD choosing the steps (27 atoms): 47 s on 16 vCPUs (AMD EPYC).", "r²SCAN+rVV10 single point of a molecule in the DFT code, with a search for lower electronic states (27 atoms): 59 s on 16 vCPUs (Intel Xeon).", "r²SCAN+rVV10 relaxation of a molecule in the DFT code, with the learned potential PET-MAD choosing the steps (6 atoms): 115 s on 8 vCPUs (Intel Xeon).", "r²SCAN+rVV10 single point of a molecule in the DFT code, with a search for lower electronic states (6 atoms): 58 s on 8 vCPUs (Intel Xeon).", "search for a layer's weakest molecule with the learned potential PET-MAD and D3(BJ) (171 atoms): 79 s on 16 vCPUs (AMD EPYC).", "rev-vdW-DF2 single point, with a search for lower electronic states, 6 runs (105 to 189 atoms): 49 to 237 s each on 16 vCPUs (AMD EPYC, Intel Xeon).", "optB88-vdW single point, with a search for lower electronic states, 6 runs (105 to 189 atoms): 59 to 100 s each on 16 vCPUs (AMD EPYC).", "HSE06-D3(BJ) single point, with a search for lower electronic states (105 atoms): 21 s on one H200.", "ωB97M-V single point, with a search for lower electronic states (105 atoms): 47 s on one H200.", "HSE06-D3(BJ) single point, with a search for lower electronic states, 5 runs (126 to 189 atoms): 488 to 1,406 s each on 16 vCPUs (AMD EPYC, Intel Xeon).", "ωB97M-V single point, with a search for lower electronic states, 5 runs (126 to 189 atoms): 1,424 to 2,438 s each on 16 vCPUs (AMD EPYC).", "rev-vdW-DF2 single point of a molecule in the DFT code, with a search for lower electronic states (27 atoms): 32 s on 16 vCPUs (Intel Xeon).", "optB88-vdW single point of a molecule in the DFT code, with a search for lower electronic states (27 atoms): 37 s on 16 vCPUs (AMD EPYC).", "HSE06-D3(BJ) single point of a molecule in the DFT code, with a search for lower electronic states (27 atoms): 39 s on 16 vCPUs (AMD EPYC).", "ωB97M-V single point of a molecule in the DFT code, with a search for lower electronic states (27 atoms): 295 s on 16 vCPUs (Intel Xeon).", "rev-vdW-DF2 single point of a molecule in the DFT code, with a search for lower electronic states (6 atoms): 26 s on 8 vCPUs (Intel Xeon).", "optB88-vdW single point of a molecule in the DFT code, with a search for lower electronic states (6 atoms): 26 s on 8 vCPUs (Intel Xeon).", "HSE06-D3(BJ) single point of a molecule in the DFT code, with a search for lower electronic states (6 atoms): 23 s on 8 vCPUs (Intel Xeon).", "ωB97M-V single point of a molecule in the DFT code, with a search for lower electronic states (6 atoms): 68 s on 8 vCPUs (Intel Xeon)."]}